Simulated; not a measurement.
{"formula": "C6H8F5NS", "space_group": "P-1", "property": "orbital make-up of the electronic states", "method": {"name": "r²SCAN+rVV10, with Löwdin's projections of the states", "program": "our DFT code", "known_error": "In our tests on 61 crystals, our DFT code and VASP agreed within 0.05 eV on a centre and 1 point on a share nine times in ten, but another choice of orbitals often changes a share by 10 to 60% of itself, and typically moves a centre by 0.1 eV, or by 0.3 for an early metal's d and 0.7 for a metal's p."}, "notes": ["Our DFT code projects the states on free atoms' orbitals, made orthogonal by Löwdin's method, and our own script averages over energy, so counts and shares are approximate.", "A shell's centre is the mean energy of the middle 80% of its filled states, over all its element's atoms, and its marks are the means around their 10% and 90% points. Its count includes its share of the bonds, so a formally empty shell has one too.", "Energies are from the valence-band top, and states are counted down to −12 eV. A shell may have gaps between its marks, so its centre is a mean and needn't be a level. Weight in a distant band can pull a mark far out, and the centre too.", "The shares of the highest filled and the lowest empty state are means over any states that are degenerate with them. Those within 0.3 eV can differ, since a flatter band nearby can outweigh that state.", "The rest of the states lies in shells that aren't named, such as most elements' outer s, or in no orbital, as between the atoms.", "The remaining notes are on the crystal's structure and ground state.", "In a crystal of molecules, the gap in r²SCAN+rVV10 was typically 35 to 45% narrower than by G₀W₀ in our tests."], "caution": "Some of these results are doubtful; see the notes after them.", "structure": {"cell": {"a": 7.09, "b": 7.74, "c": 8.794, "alpha": 62.31, "beta": 82.83, "gamma": 73.13}, "sites": [["C", "2i", 0.0398, 0.1216, 0.1764], ["C", "2i", 0.053, 0.9396, 0.3258], ["C", "2i", 0.0817, 0.169, 0.6448], ["C", "2i", 0.1136, 0.8117, 0.9395], ["C", "2i", 0.1859, 0.2389, 0.1445], ["C", "2i", 0.2448, 0.9255, 0.9052], ["H", "2i", 0.0795, 0.3104, 0.5321], ["H", "2i", 0.1701, 0.8816, 0.4182], ["H", "2i", 0.1435, 0.3283, 0.2158], ["H", "2i", 0.1304, 0.6729, 0.0581], ["H", "2i", 0.1937, 0.342, 1.0088], ["H", "2i", 0.3315, 0.1377, 0.1927], ["H", "2i", 0.328, 0.1813, 0.7406], ["H", "2i", 0.3637, 0.8834, -0.0077], ["N", "2i", 0.226, 0.0997, 0.7603], ["S", "2i", 0.4604, 0.5485, 0.6607], ["F", "2i", 0.21, 0.5659, 0.7021], ["F", "2i", 0.2871, 0.4786, 0.3497], ["F", "2i", 0.421, 0.7912, 0.6087], ["F", "2i", 0.4805, 0.4972, 0.8552], ["F", "2i", 0.5102, 0.2564, 0.756]], "relaxed_in": "r²SCAN+rVV10", "starting_structure": "a measured one from the Crystallography Open Database"}, "values": {"filled_shells": {"C 2p": {"electrons_per_atom": 2.8, "centre_eV": -4.23, "lower_mark_eV": -8.6, "upper_mark_eV": -0.9}, "H 1s": {"electrons_per_atom": 0.6, "centre_eV": -5.12, "lower_mark_eV": -9.4, "upper_mark_eV": -2.5}, "N 2p": {"electrons_per_atom": 3.5, "centre_eV": -6.06, "lower_mark_eV": -10.3, "upper_mark_eV": -1.7}, "S 3p": {"electrons_per_atom": 1.8, "centre_eV": -6.53, "lower_mark_eV": -7.9, "upper_mark_eV": -0.6}, "F 2p": {"electrons_per_atom": 5.4, "centre_eV": -3.81, "lower_mark_eV": -7.3, "upper_mark_eV": -1.8}}, "shares_within_0.3_eV_of_the_valence_band_top_percent": {"F 2p": 59, "S 3p": 13, "C 2p": 2, "the rest": 26}, "shares_within_0.3_eV_of_the_conduction_band_bottom_percent": {"C 2p": 70, "N 2p": 22, "H 1s": 4, "the rest": 3}, "shares_of_the_highest_filled_state_percent": {"F 2p": 59, "S 3p": 14, "C 2p": 1, "the rest": 26}, "shares_of_the_lowest_empty_state_percent": {"C 2p": 70, "N 2p": 22, "H 1s": 4, "the rest": 4}}, "ground_state": {"method": "r²SCAN+rVV10", "program": "our DFT code", "energy_above_hull_meV_per_atom": 294, "magnetic_order": "none"}, "notes_on_the_results": {"notes": ["What a shell has below the lowest energy that is counted, as in the 2s bands of N, O and F, is left out, so its count can be short. That limit may run through a band here, so the marks and centres of N 2p may depend on it.", "The remaining notes are on the crystal's structure and ground state.", "The crystal's relaxation moved far from the starting structure.", "Its volume ends 10% smaller and its cell's b ends 8% shorter than in the measured structure from which it began. The calculation leaves out thermal and zero-point expansion."]}, "run_times": {"this_property": ["Our DFT code, r²SCAN+rVV10 single point with density of states (42 atoms, 4×4×4 k-mesh, 448-point k-mesh for the density of states): 56 s on 16 vCPUs (AMD EPYC)."]}}